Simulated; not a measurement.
{"formula": "Rb2Na2GeS4", "space_group": "C2/c", "property": "electric field gradients and quadrupole couplings", "method": {"name": "r²SCAN+rVV10", "program": "dft", "known_error": "In our tests on 74 crystals, 83 quadrupole couplings of various elements lay typically 10% from the measured ones, and within 25% four times in five, though small ones can be far off."}, "notes": ["The gradients are for atoms at rest. Vzz is the tensor's principal value of largest size. A coupling is the size of eQVzz/h, for the isotope's tabulated quadrupole moment Q (Stone, IAEA, INDC(NDS)-0833, 2021). A site's number counts its element's sites in the structure's order.", "The remaining notes are on the crystal's structure and ground state.", "The gap in r²SCAN+rVV10 is typically 20 to 30% too narrow, by our tests."], "values": {"sites": {"Rb1": {"Vzz_1e21_V_per_m2": 5.02, "asymmetry": 0.42, "isotope": "87Rb", "quadrupole_coupling_size_MHz": 16.2, "highest_NQR_line_MHz": 8.34}, "Rb2": {"Vzz_1e21_V_per_m2": -6.47, "asymmetry": 0.67, "isotope": "87Rb", "quadrupole_coupling_size_MHz": 20.9, "highest_NQR_line_MHz": 11.2}, "Na1": {"Vzz_1e21_V_per_m2": -0.99, "asymmetry": 0.63, "Vzz_axis": "at 28° to its shortest bond (to S)", "isotope": "23Na", "quadrupole_coupling_size_MHz": 2.5, "highest_NQR_line_MHz": 1.33}, "Na2": {"Vzz_1e21_V_per_m2": -1.53, "asymmetry": 0.35, "Vzz_axis": "towards a neighbouring S", "isotope": "23Na", "quadrupole_coupling_size_MHz": 3.85, "highest_NQR_line_MHz": 1.96}, "Ge": {"Vzz_1e21_V_per_m2": -1.93, "asymmetry": 0.63, "isotope": "73Ge", "quadrupole_coupling_size_MHz": 9.14, "highest_NQR_line_MHz": 1.47}, "S1": {"Vzz_1e21_V_per_m2": 14.0, "asymmetry": 0.11, "isotope": "33S", "quadrupole_coupling_size_MHz": 23.4, "highest_NQR_line_MHz": 11.7}, "S2": {"Vzz_1e21_V_per_m2": 15.2, "asymmetry": 0.14, "isotope": "33S", "quadrupole_coupling_size_MHz": 25.6, "highest_NQR_line_MHz": 12.8}}}, "structure": {"cell": {"a": 7.582, "b": 21.09, "c": 6.851, "beta": 115.89}, "sites": [["Rb", "4e", 0, 0.0602, 0.25], ["Rb", "4e", 0, 0.816, 0.25], ["Na", "4e", 0, 0.2606, 0.25], ["Na", "4e", 0, 0.4589, 0.25], ["Ge", "4e", 0, 0.6212, 0.25], ["S", "8f", 0.1793, 0.3189, 0.6356], ["S", "8f", 0.2113, 0.4376, 0.0179]], "relaxed_in": "r²SCAN+rVV10", "starting_structure": "a guess, made by putting other elements into another crystal's structure, and relaxing or resizing it with learned potentials"}, "ground_state": {"method": "r²SCAN+rVV10", "program": "dft", "energy_above_hull_meV_per_atom": 0, "magnetic_order": "none"}, "run_times": {"this_property": ["r²SCAN+rVV10 single point with electric field gradients (18 atoms, 81 k-points): 12 s on 16 vCPUs (AMD EPYC)."]}}